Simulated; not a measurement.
{"fragment": "AlClI2", "formula": "AlClI2", "face": "θ-CuAl₂(101)", "about": "Part of a network of reactions for the thermal atomic layer deposition of CuAl2 on itself. The slab was cut from the crystal at rev-vdW-DF2's lattice (a = 6.044, c = 4.870 Å), and is 6.3 Å thick, with its lowest 42% of atoms held and Al and Cu outermost. In rev-vdW-DF2 its surface energy is 20% above that of the lowest face that was tried, (001), at chemical potentials midway between those of the film's equilibria with its two neighbouring solids. In rev-vdW-DF2's tests of this slab with Cl, CO and an adatom, a finer k-mesh than the energies' moved an energy of adsorption by up to 0.03 eV (2.5%), a wider cell (where the site was the same) by 0.01 eV (1.1%), and more held layers by 0.11 eV (10.4%), where the percentages are of those energies' mean size. By rev-vdW-DF2's static energies this ending would take up more Al even at the film's Al-poor limit, so a lone fragment here binds to a face that would probably be partly covered. The film is taken to be this form of the crystal, though it may grow in another, or be amorphous.", "method": "Plane-wave PAW DFT. rev-vdW-DF2 made the structures and vibrations, from starts that learned potentials proposed, and r²SCAN+rVV10, optB88-vdW and RPBE are single points on those structures. optB88-vdW is close kin to rev-vdW-DF2, so their agreement shows little, and RPBE has no dispersion, so it binds large fragments too weakly. A star marks what is adsorbed. Each fragment is alone in its cell on a clean face, where a film that grows is crowded and rough. Energies are electronic, with no zero-point energy unless they say so. The slab is Al48Cu24, with its lowest 30 atoms held, in a cell of 1.41 nm² by 22.5 Å, with a dipole correction. Its k-mesh is 2×2 shifted for structures and 3×3 shifted for energies, which are extrapolated from a Gaussian smearing of 0.2 eV. Each energy had a search for lower electronic states. rev-vdW-DF2's also tested for a magnet, and the other methods have spin only where it found one. Free molecules and solids were relaxed in rev-vdW-DF2 too, in cells and meshes of their own, and each method has one cutoff for them and the slab. Atoms count as bonded within 1.22 times the sum of their covalent radii plus 0.1 Å, and hollows of different stacking aren't told apart. Wavenumbers are with the slab held still, so by the reduced mass the stretch of a bond to one of its atoms is too low, by up to about half where that atom is much the lighter.", "search": "The learned potential PET-MAD relaxed 112 starts, which were made by docking it at random sites. It then tried 64 changes to the lowest. Another learned potential relaxed 144 more starts. DFT relaxed 5 of the proposed structures.", "known_errors": ["Against 9 binding energies of H, O and small molecules on Ru, Rh and Ir, derived from measurements, the mean absolute error was 0.33 eV (29% of the mean size) in rev-vdW-DF2, 0.49 (43%) in r²SCAN+rVV10, 0.33 (29%) in optB88-vdW and 0.29 (25%) in RPBE. In rev-vdW-DF2, all of them were too strong. RPBE's error is mostly that of NH₃ and two alkanes, which it binds too weakly or not at all. In rev-vdW-DF2, 7 differences between them of over 0.2 eV (0.61 on average) were 25% off, and 100% had the right sign. So rev-vdW-DF2 missed our pass mark (0.2 eV and 25%, with differences under 50% off and 85% right in sign). Trends between faces are barely tested. No measured case had a halogen, a precursor or a large ligand, or was on Mo or a compound.", "In all 26 whole reactions that were checked against tabulated enthalpies (of metal halides, carbonyls and RuO₄), all four methods put the way from the gaseous precursor to the film too far uphill, by a mean 1.6 to 1.9 eV a molecule (47% to 57% of the mean size). Their spread doesn't show this error, and how it's shared among the steps is unknown.", "A random 75 early fragments were searched again, about three times as hard and from another seed. In rev-vdW-DF2 that found a state over 0.1 eV lower (3% of a mean formation energy) in 6 of them, by at most 0.8 eV. The larger ones among them had had about 50 to 65 starts on PET-MAD, where later ones have 112."], "first_starts_that_became_something_else_on_PET-MAD": {"AlClI* + I*": 32, "AlCl* + 2 I*": 5}, "adsorption_energy_eV": {"reaction": "AlClI2(g) → AlClI2*", "rev-vdW-DF2": -1.87, "r²SCAN+rVV10": -2.1, "optB88-vdW": -1.89, "RPBE": -0.92, "range": "1.18 eV, 70% of their mean size (0.23 eV without RPBE)", "signs": "agree"}, "formation_energy_eV": {"reaction": "Al(solid) + HCl(g) + 2 HI(g) → AlClI2* + 1.5 H2(g)", "rev-vdW-DF2": -4.67, "r²SCAN+rVV10": -5.03, "optB88-vdW": -4.95, "RPBE": -3.66, "range": "1.37 eV, 30% of their mean size (0.36 eV without RPBE)", "signs": "agree"}, "desorption": {"about": "Whole, by detailed balance with an ideal gas, assuming that every collision sticks with no barrier, on 15 sites a nm². It may react sooner. The adsorbate's atoms vibrate harmonically on a rigid slab, with imaginary modes and those under 50 cm⁻¹ raised to that, which understates the entropy of what is loosely bound.", "°C": [200, 300, 400], "rev-vdW-DF2_zero_point_change_on_adsorbing_eV": 0.0, "free_energy_of_adsorption_at_10_Pa_eV": {"rev-vdW-DF2": [-0.55, -0.29, -0.04], "r²SCAN+rVV10": [-0.79, -0.52, -0.27], "optB88-vdW": [-0.58, -0.31, -0.06], "RPBE": [0.4, 0.66, 0.91]}, "log10_rate_constant_per_s": {"rev-vdW-DF2": [-2.2, 1.0, 3.3], "r²SCAN+rVV10": [-4.7, -1.0, 1.6], "optB88-vdW": [-2.5, 0.8, 3.2], "RPBE": [7.9, 9.4, 10.4], "range": [12.6, 10.4, 8.8], "range_without_RPBE": [2.5, 2.0, 1.7]}}, "in_rev-vdW-DF2": {"bonded": "Al to 1 Al and 1 Cu; I to 1 Al (×2)", "bonds_to_the_slab_Å": {"Al1–Cu(s)": [2.34], "Al1–Al(s)": [3.16], "I3–Al(s)": [2.99], "I4–Al(s)": [2.69]}, "own_bonds_Å": {"Al1–Cl2": 2.13, "Al1–I3": 2.68, "Al1–I4": 2.87}, "bader_charge_e": -0.28, "bader_charges_e": {"Al1": 1.89, "Cl2": -0.81, "I3": -0.68, "I4": -0.68}, "work_function_eV": {"clean": 4.6, "with_it": 4.92}, "d_band_centre_of_the_bonded_atoms_when_clean_eV": -3.3, "largest_move_of_a_slab_atom_Å": 0.27, "wavenumbers_cm-1": "18 20 23 45 57 75 82 88 130 180 266 489", "poses_and_their_eV_above_it_on_the_structures_mesh": [["Al to 1 Al and 1 Cu; I to 1 Al (×2)", 0.0], ["Al to 1 Al and 1 Cu; Cl to 1 Al", 0.1]], "structure_Å": "Al1 0.00 0.00 1.94; Cl2 0.49 1.37 3.50; I3 -2.36 -1.11 2.56; I4 1.82 -2.14 2.54; Cu(s) 0.31 0.20 -0.38; Al(s) -1.07 2.23 -0.02; Al(s) -3.90 -1.43 0.02; Al(s) 1.92 -1.59 -0.09"}, "doubts": ["Some of these results are doubtful; see the notes after them."], "notes_on_the_results": {"doubts": ["In DFT 1 of its 5 starts didn't stay whole, and the lowest of those became AlClI* + I*, so this minimum may be a high and short-lived one, whose energy is no guide to how strongly the face binds it."]}, "run_times": ["a search for a fragment's poses with the learned potential PET-MAD (76 atoms): 361 s on 16 vCPUs (AMD EPYC).", "relaxations with a learned potential, and not DFT (76 atoms): 19 s on one shared H100.", "rev-vdW-DF2 relaxation of a slab, 6 runs (72 to 76 atoms): 53 to 524 s each on 16 vCPUs (AMD EPYC, Intel Xeon).", "rev-vdW-DF2 single point on a slab, with a search for lower electronic states, 4 runs (72 to 76 atoms): 18 to 276 s each on 16 vCPUs (AMD EPYC, Intel Xeon).", "r²SCAN+rVV10 single point on a slab, with a search for lower electronic states, 2 runs (72 to 76 atoms): 152 to 158 s each on 16 vCPUs (Intel Xeon).", "optB88-vdW single point on a slab, with a search for lower electronic states, 2 runs (72 to 76 atoms): 28 to 52 s each on 16 vCPUs (AMD EPYC).", "RPBE single point on a slab, with a search for lower electronic states, 2 runs (72 to 76 atoms): 21 to 42 s each on 16 vCPUs (AMD EPYC).", "rev-vdW-DF2 force constants of an adsorbate by finite differences in the DFT code (76 atoms): 433 s on 16 vCPUs (Intel Xeon)."]}